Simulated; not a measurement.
{"formula": "CaNi2O4", "space_group": "P2/c", "property": "pair of antisites", "of": {"defect": "Ca and Ni on each other's sites", "ends_as": "another defect, in which an exchanged atom lies far from the site that it was given", "charge": 0}, "method": {"name": "r²SCAN+U (U = 2.4 eV on Ni) supercell, relaxed in a fixed cell", "program": "dft", "known_error": "It wasn't checked against measurement; in our tests larger cells changed it by up to 0.52 eV, and may change it by more where the two atoms aren't neighbours or leave their sites."}, "notes": ["Two nearby atoms of unlike elements, from among Ca and Ni, were exchanged in a ferrimagnetic supercell of 112 atoms that repeats every 11.5 Å, and all atoms were relaxed in the fixed cell.", "Only the neutral defect was calculated, though in a crystal with a gap a charged one may cost less.", "An element's sites are numbered in the order in which the structure lists them.", "The remaining notes are on the crystal's structure and ground state.", "In our tests on oxides, the gap in r²SCAN with a U missed measured ones by 0.5 eV on average, and was about as often too wide as too narrow.", "r²SCAN+U can choose the wrong magnetic order, or give one to a crystal that really has none."], "caution": "Some of these results are doubtful; see the notes after them.", "values": {"energy_to_exchange_two_nearby_atoms_eV": 2.36}, "structure": {"cell": {"a": 5.842, "b": 4.942, "c": 11.935, "beta": 114.83}, "sites": [["Ca", "2e", 0, 0.1369, 0.25], ["Ca", "2f", 0.5, 0.5272, 0.25], ["Ni", "2a", 0, 0, 0], ["Ni", "2d", 0.5, 0, 0], ["Ni", "4g", 0.2418, 0.4961, 0.9916], ["O", "4g", 0.116, 0.3224, 0.0986], ["O", "4g", 0.1959, 0.1733, 0.9038], ["O", "4g", 0.3029, 0.1838, 0.586], ["O", "4g", 0.3862, 0.328, 0.3969]], "relaxed_in": "r²SCAN+U (U = 2.4 eV on Ni)", "starting_structure": "a calculated one from the Materials Project"}, "ground_state": {"method": "r²SCAN+U", "program": "dft", "energy_above_hull_meV_per_atom": 7, "magnetic_order": "ferrimagnetic", "kind_of_order_is_decided_in_this_method": false}, "notes_on_the_results": {"notes": ["The cheapest pair is Ca2–Ni2 (3.96 Å), whose exchange takes 2.36 eV.", "The exchanged Ni ends 1.0 Å from the site that it was given, so the energy is that of what the swap turns into, and not of a plain pair of antisites. The distances that shorten by 0.4 Å or more, to under 3.6 Å, are 1 Ca–Ni from 4.20 to 3.37 Å, 1 Ni–O from 3.38 to 2.38 Å, 2 Ni–Ni from 3.78 to 3.15 Å, 1 Ni–Ni from 3.95 to 3.41 Å, 1 Ni–Ni from 4.08 to 3.55 Å, 2 Ca–O from 3.98 to 3.54 Å and 1 more, which may include new bonds. One Ni atom moves by 1.0 Å.", "The exchanged atoms' moments: Ni +1.6 μB, against +1.0 on its own site. Each is counted in a sphere whose size follows the atom's shortest bond, so part of a change can come from that. It changes the crystal's net moment by +2.00 μB. The crystal's gap in r²SCAN+U is 0.73 eV, and the swap leaves no level deep in it, and no free electrons or holes.", "With a U, electrons can settle in several states. Those beside the swap weren't fully searched, and no start moved an electron between atoms, so a lower state may have been missed.", "A learned potential (PET-OMat) gave DFT its first guesses. It also pushed the atoms around this pair to look for other minima, and the lowest that it reached in that way led DFT to a higher form. Also relaxed: Ca2–Ni1 (3.95 Å), 0.15 eV higher; Ca2–Ni2 (3.79 Å), 0.21 eV higher; Ca2–Ni3 (2.81 Å), 0.26 eV higher; Ca2–Ni1 (4.11 Å), 0.26 eV higher; Ca2–Ni2 (3.96 Å) from a pushed guess, 0.27 eV higher; Ca1–Ni2 (3.25 Å), 0.34 eV higher; Ca1–Ni3 (3.19 Å) from a pushed guess, 0.40 eV higher; Ca1–Ni1 (3.06 Å) from its first guess, 0.43 eV higher; Ca1–Ni3 (3.19 Å) from its first guess, 0.54 eV higher; Ca1–Ni1 (3.06 Å) from a pushed guess, 0.60 eV higher.", "The remaining notes are on the crystal's structure and ground state.", "The magnetic order is undecided, since the lowest states are too close to rank with confidence."]}, "run_times": {"this_property": ["The learned potential PET-OMat, relaxations of a supercell with an antisite pair (112 atoms, 8 defect positions): 86 s on 16 vCPUs (Intel Xeon).", "r²SCAN+U relaxation in a fixed cell, 18 runs (112 atoms, 8 k-points, spin-polarised): from 3.0 min (8 steps) to 17 min (11 steps) on 16 vCPUs, summing to 2.6 h.", "r²SCAN+U single point, 16 runs (spin-polarised): from 26 s (28 atoms, 32 k-points) to 16 min (112 atoms, 32 k-points) on 16 vCPUs, summing to 71 min.", "Together these used 60 vCPU-hours.", "Its runs, timed or not, include those on the perfect crystal."]}}